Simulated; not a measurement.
{"formula": "Bi2MgO4", "space_group": "C2/m", "property": "refractive index and optical absorption", "method": {"name": "r²SCAN by independent particles, moved to HSE06's gap, without excitons, local fields, phonons or spin–orbit coupling", "program": "dft", "known_error": "In our tests on 54 crystals with direct gaps over 1.2 eV, it missed the refractive index measured below the gap by 3% on average, while Abbe numbers were about a quarter too high, and absorption near the edge was often only half the measured."}, "notes": ["If p, d or f levels of Bi form a band edge, spin–orbit coupling mixes them, which can brighten a weak or forbidden transition, though not one that parity forbids, and can shrink the spread between polarisations.", "The onsets share the error of HSE06's gap. In our tests on 150 semiconductors to which it gave 1 to 4 eV, HSE06 missed the measured gap by 0.3 eV on average, and was up to about 1 eV too narrow in ionic ones.", "Coordinates of k are in the reciprocal axes of the conventional cell."], "caution": "Some of these results are doubtful; see the notes after them.", "values": {"refractive_index_at_long_wavelengths": 2.21, "electronic_permittivity": 4.88, "refractive_index_at_589_nm": 2.29, "refractive_index_at_589_nm_by_polarisation": {"nearly perpendicular to the bc plane": 2.2, "at 6° from c": 2.33, "along b": 2.34}, "birefringence_at_long_wavelengths": 0.124, "birefringence_at_589_nm": 0.132, "abbe_number": 20, "onset_of_direct_absorption_at_1_per_μm_eV": 3.81, "onset_above_band_gap_eV": 0.58, "onset_of_direct_absorption_at_10_per_μm_eV": 4.56, "direct_absorption_at_589_nm_per_μm": 0, "efficiency_of_an_ideal_solar_cell_0.5_μm_thick_by_direct_absorption_percent": 0.2}, "structure": {"cell": {"a": 10.306, "b": 3.365, "c": 6.701, "beta": 115.17}, "sites": [["Bi", "4i", 0.2051, 0, 0.2265], ["Mg", "2c", 0, 0, 0.5], ["O", "4i", 0.1679, 0, 0.8056], ["O", "4i", 0.3779, 0, 0.5502]], "relaxed_in": "r²SCAN", "starting_structure": "a calculated one from the Materials Project"}, "ground_state": {"method": "r²SCAN", "program": "dft", "energy_above_hull_meV_per_atom": 49, "magnetic_order": "none"}, "notes_on_the_results": {"notes": ["Every transition is moved up by 0.70 eV, which makes the least direct gap 3.74 eV, as in HSE06. The band gap in HSE06 is 3.23 eV, and without phonons nothing is absorbed between the two.", "The transition across r²SCAN's least direct gap, at the zone-boundary point k = (1, 0, 0), is forbidden or nearly so: its Kane energy 2|p|²/m is under 0.01 eV. The first transition at that point whose mean Kane energy is 1 eV or more lies 0.29 eV higher.", "Some polarisation reaches 1 per μm at 3.78 eV, and at 4.46 eV all of them do, a spread of 0.68 eV. The first polarisation lies at 47° from c and the last along b, 90° apart.", "Up to 11 eV, the mean ε₂, smoothed, has peaks of 8.8 at 5.8 eV and 7.1 at 8.0 eV.", "Spin–orbit coupling, which is left out, narrows the least direct gap by 0.08 eV, and may move the onsets by as much.", "The remaining notes are on the crystal's structure and ground state.", "The crystal's relaxation began in space group C2/m with 14 atoms in the primitive cell, and ended within 0.03 Å of a smaller cell in that group.", "Another structure of this formula, one built by analogy with a form of MgSb₂O₄, in space group P4_2/mbc, lies 39 meV per atom below the crystal.", "Without spin–orbit coupling, a wide gap in r²SCAN of an oxide of Bi is typically within about 10% of the measured edge of absorption."]}, "run_times": {"this_property": ["HSE06 single point with band energies (7 atoms, 108 k-points, bands at 5 k-points): 12 s on 16 vCPUs (AMD EPYC).", "r²SCAN single point with independent-particle optics, 2 runs (7 atoms, 200 k-points): 9 s (1 k-point for the optics, 12 empty bands) and 2.9 min (23 empty bands) on 4 vCPUs (AMD EPYC).", "Together these used 15 vCPU-minutes."]}}